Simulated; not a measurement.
{"series": "CH2CH2OH*, on the clean faces of conductors", "what_changes": "the face", "about": "These values are gathered from the members' own records, and the series may have further members that aren't given here. A pair of members is compared in the methods that have both. The methods disagree on it if two put it in opposite orders, each by more than any stated margin, and it's otherwise too close to tell if one is within that margin. Signs are counted likewise. A percentage is null where the mean size is within the margin. Agreement between methods doesn't show that they're right.", "quantities": [{"quantity": "the energy of 2 CH4(g) + H2O(g) → CH2CH2OH* + 2.5 H2(g), in eV", "methods_and_checks": ["Plane-wave PAW DFT. rev-vdW-DF2 made the structures and vibrations, from starts that learned potentials proposed, and r²SCAN+rVV10, optB88-vdW and RPBE are single points on those structures. optB88-vdW is close kin to rev-vdW-DF2, so their agreement shows little, and RPBE has no dispersion, so it binds large fragments too weakly. A star marks what is adsorbed. Each fragment is alone in its cell on a clean face, where a film that grows is crowded and rough. Energies are electronic, with no zero-point energy unless they say so. Against 9 binding energies of H, O and small molecules on Ru, Rh and Ir, derived from measurements, the mean absolute error was 0.33 eV (29% of the mean size) in rev-vdW-DF2, 0.49 (43%) in r²SCAN+rVV10, 0.33 (29%) in optB88-vdW and 0.29 (25%) in RPBE. In rev-vdW-DF2, all of them were too strong. RPBE's error is mostly that of NH₃ and two alkanes, which it binds too weakly or not at all. In rev-vdW-DF2, 7 differences between them of over 0.2 eV (0.61 on average) were 25% off, and 100% had the right sign. So rev-vdW-DF2 missed our pass mark (0.2 eV and 25%, with differences under 50% off and 85% right in sign). Trends between faces are barely tested. No measured case had a halogen, a precursor or a large ligand, or was on Mo or a compound."], "members": [{"member": "Co(0001)", "rev-vdW-DF2": 1.68, "r²SCAN+rVV10": 1.73, "optB88-vdW": 1.68, "RPBE": 2.95}, {"member": "Cu(111)", "rev-vdW-DF2": 2.17, "r²SCAN+rVV10": 2.16, "optB88-vdW": 2.1, "RPBE": 3.24}, {"member": "Ir(111)", "rev-vdW-DF2": 1.15, "r²SCAN+rVV10": 1.1, "optB88-vdW": 1.13, "RPBE": 2.41}, {"member": "Mo(110)", "rev-vdW-DF2": 0.9, "r²SCAN+rVV10": 0.91, "optB88-vdW": 0.89, "RPBE": 2.19}, {"member": "Ni(111)", "rev-vdW-DF2": 1.68, "r²SCAN+rVV10": 1.71, "optB88-vdW": 1.61, "RPBE": 2.86}, {"member": "Pt(111)", "rev-vdW-DF2": 1.33, "r²SCAN+rVV10": 1.28, "optB88-vdW": 1.29, "RPBE": 2.55}, {"member": "Rh(111)", "rev-vdW-DF2": 1.39, "r²SCAN+rVV10": 1.38, "optB88-vdW": 1.34, "RPBE": 2.63}, {"member": "Ru(0001)", "rev-vdW-DF2": 1.19, "r²SCAN+rVV10": 1.17, "optB88-vdW": 1.22, "RPBE": 2.5}, {"member": "W(110)", "rev-vdW-DF2": 0.83, "r²SCAN+rVV10": 0.82, "optB88-vdW": 0.84, "RPBE": 2.03}], "agreement": {"margin": 0.05, "all methods but RPBE": {"on_each_member's_sign": {"agree": 9, "disagree": 0}, "on_each_pair's_order": {"agree": 32, "disagree": 0, "too_close_to_tell": 4}}, "all methods": {"on_each_member's_sign": {"agree": 9, "disagree": 0}, "on_each_pair's_order": {"agree": 31, "disagree": 0, "too_close_to_tell": 5}}, "r²SCAN+rVV10 against rev-vdW-DF2": {"on_each_member's_sign": {"agree": 9, "disagree": 0}, "on_each_pair's_order": {"agree": 34, "disagree": 0, "too_close_to_tell": 2}, "mean_difference": -0.00667, "mean_absolute_difference_as_percent_of_the_mean_size": 1.9, "mean_absolute_difference_in_changes_between_members_as_percent_of_their_mean_size": 7.8}, "optB88-vdW against rev-vdW-DF2": {"on_each_member's_sign": {"agree": 9, "disagree": 0}, "on_each_pair's_order": {"agree": 32, "disagree": 0, "too_close_to_tell": 4}, "mean_difference": -0.0244, "mean_absolute_difference_as_percent_of_the_mean_size": 2.4, "mean_absolute_difference_in_changes_between_members_as_percent_of_their_mean_size": 8.6}, "RPBE against rev-vdW-DF2": {"on_each_member's_sign": {"agree": 9, "disagree": 0}, "on_each_pair's_order": {"agree": 33, "disagree": 0, "too_close_to_tell": 3}, "mean_difference": 1.23, "mean_absolute_difference_as_percent_of_the_mean_size": 89.6, "mean_absolute_difference_in_changes_between_members_as_percent_of_their_mean_size": 16.4}}}]}